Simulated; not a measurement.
{"material": "amorphous Al₅₂Hf₄₈ oxynitride with 44% N", "family": "amorphous high-κ oxides", "design": {"base": "Al", "second": "Hf", "second_percent": 48, "third": null, "third_percent": 0, "fourth": null, "fourth_percent": 0, "nitrogen": 44}, "nominal_atomic_percent": {"Al": 21.43, "Hf": 19.78, "N": 25.86, "O": 32.92}, "method": "One cell of this glass, which learned potentials quenched from the melt and DFT then relaxed. One cell's values scatter about the glass's. Springs kept the hot anions from pairing. So fast a quench leaves more disorder than a real glass has, and the composition may really crystallise or unmix. VASP then calculated the cells in r²SCAN+rVV10 at one k-point, without spin. A cell counts as relaxed if no force is over 0.15 eV/Å. A learned potential proposes how the ions follow a strain or a field, and directions in which it slides are pinned. That can leave one cell's modulus a fifth too high. The moduli are Voigt's averages, an upper bound. Neighbours are counted within 1.32 times the cation's usual distance to its three nearest anions, and their means are over the cations. The mean bond length averages each kind of bond's median. The formation energy is from the elements' crystals and molecules, whose runs had their own cutoff and k-meshes, with no correction. The electrons' responses are plain r²SCAN's. The spectrum is of independent electrons on a finer mesh, with the empty bands raised by HSE06's shift. Tauc's line is fitted where α is 30,000 to 200,000 per cm, and no gap is given where it ends well below the cells' lowest transitions. The index is at 633 nm, from ε∞ in a finite field, with that spectrum's dispersion.", "check_against_measurements": {"summary": "Against measurements on dense films and bulk glasses of oxides and oxynitrides, this method's mean error, and its root-mean-square error in a change, were: density 1% low and 5% (45 cases); Young's modulus 18% low and 21% (29 cases); index 1% high and 3% (34 cases); dielectric constant κ 3% low and 37% (76 cases); Tauc gap 13% low and 23% (31 cases, and 1 with no value). Over amorphous materials of all sorts, they were 1% high and 2% for 50 bond lengths, and 1% high and 13% for 53 coordination numbers. No formation energy or thermal conductivity was compared.", "properties": {"density": {"bar": "met", "least_change_taken_as_resolved": "12%"}, "Young's modulus": {"bar": "missed, with an error in a change of 21% (23% among films), against a bar of 11% and 64% for predicting no change", "least_change_taken_as_resolved": "26%"}, "refractive index": {"bar": "missed, with an error in a change of 4.1% among films, against a bar of 3.5% and 19% for predicting no change", "least_change_taken_as_resolved": "7%"}, "dielectric constant κ": {"bar": "missed, with an error in a change of 37% (45% among films), against a bar of 15% and 90% for predicting no change", "least_change_taken_as_resolved": "57%"}, "Tauc gap": {"bar": "missed, with an error in a change of 23%, against a bar of 9% and 39% for predicting no change", "least_change_taken_as_resolved": "26%"}, "mean bond length": {"bar": "missed, with an error in a change of 2.7% among films, against a bar of 2% and 22% for predicting no change", "least_change_taken_as_resolved": "4%"}, "mean coordination number": {"bar": "missed, with an error in a change of 13% (15% among films), against a bar of 10% and 69% for predicting no change", "least_change_taken_as_resolved": "17%"}}}, "atoms_in_the_cell": {"Al": 21, "Hf": 19, "N": 25, "O": 32}, "density_g_per_cm3": 6.775, "youngs_modulus_gpa": 175.802, "mean_coordination": 4.95, "mean_bond_length_angstrom": 2.01, "formation_energy_ev_per_atom": -2.542, "bulk_modulus_gpa": 143.505, "shear_modulus_gpa": 67.834, "failures": [], "structure_from_the_learned_potential": {"cubic_cell_side_angstrom": 10.581, "positions_angstrom": {"Al": [[3.483, 6.85, 1.603], [6.285, 2.123, 6.914], [6.208, 3.27, 1.818], [0.818, 0.975, 1.958], [0.445, 6.076, 8.726], [1.334, 8.099, 6.738], [4.838, 9.842, 1.444], [9.152, 2.376, 5.843], [0.493, 4.859, 5.936], [6.059, 8.961, 4.273], [2.124, 5.375, 10.542], [7.234, 4.748, 5.118], [6.448, 5.85, 2.945], [3.629, 7.164, 5.826], [9.587, 4.03, 3.241], [9.522, 6.498, 3.634], [0.954, 3.22, 7.892], [1.77, 5.912, 3.31], [9.744, 10.548, 0.455], [3.072, 3.356, 1.942], [7.327, 10.215, 6.338]], "Hf": [[2.65, 9.476, 3.739], [2.423, 0.947, 10.001], [1.726, 1.812, 4.95], [9.112, 7.407, 6.809], [4.811, 1.367, 4.425], [5.46, 1.846, 9.986], [9.985, 0.25, 8.01], [7.038, 9.194, 9.413], [0.74, 8.133, 1.14], [6.055, 6.953, 7.294], [8.76, 5.688, 0.386], [8.116, 1.226, 2.63], [3.286, 8.138, 9.348], [9.9, 9.933, 4.772], [5.733, 6.285, 10.42], [3.788, 4.25, 5.375], [10.572, 3.02, 0.081], [8.075, 4.319, 8.025], [7.866, 8.389, 1.854]], "N": [[7.46, 7.355, 0.178], [9.703, 1.593, 1.283], [7.488, 8.665, 7.346], [9.897, 3.734, 6.957], [9.605, 7.144, 1.852], [5.348, 7.868, 9.032], [10.468, 9.238, 6.75], [0.256, 5.22, 4.106], [9.242, 2.36, 3.942], [2.468, 5.15, 1.783], [0.476, 6.467, 6.916], [1.0, 0.155, 3.622], [3.285, 2.793, 3.769], [9.006, 9.938, 9.547], [7.76, 10.05, 4.509], [7.706, 5.912, 6.485], [1.784, 2.308, 1.109], [1.13, 4.454, 9.324], [0.596, 1.684, 8.955], [2.088, 7.702, 2.634], [8.173, 5.229, 3.629], [4.717, 9.96, 3.332], [1.919, 3.556, 6.248], [0.958, 10.122, 0.75], [1.323, 7.12, 10.056]], "O": [[7.001, 1.991, 0.926], [8.843, 3.906, 9.844], [10.563, 1.144, 5.934], [6.812, 7.622, 3.362], [6.954, 4.871, 1.281], [9.084, 9.944, 2.125], [5.87, 0.575, 6.104], [8.324, 1.007, 6.989], [3.864, 8.489, 0.819], [2.558, 9.88, 8.906], [2.315, 8.393, 5.295], [9.551, 7.858, 4.751], [6.612, 2.832, 8.47], [3.699, 6.139, 10.287], [6.31, 2.24, 3.313], [5.664, 4.89, 4.246], [4.18, 0.602, 0.572], [6.063, 0.251, 9.01], [3.097, 0.49, 5.277], [2.882, 7.571, 7.456], [3.706, 2.163, 9.118], [5.12, 6.411, 1.915], [7.472, 3.232, 6.052], [4.542, 5.76, 6.611], [5.194, 8.064, 5.576], [9.247, 6.246, 8.902], [4.898, 2.767, 6.035], [2.967, 5.98, 4.624], [6.497, 5.445, 8.807], [4.651, 3.325, 1.073], [9.959, 4.395, 1.526], [6.543, 9.72, 1.015]]}}, "structure_relaxed_by_dft": {"cubic_cell_side_angstrom": 10.571, "positions_angstrom": {"Al": [[3.477, 6.85, 1.604], [6.289, 2.104, 6.905], [6.198, 3.274, 1.819], [0.813, 0.98, 1.954], [0.451, 6.072, 8.714], [1.337, 8.1, 6.727], [4.847, 9.839, 1.443], [9.143, 2.371, 5.836], [0.495, 4.851, 5.934], [6.04, 8.945, 4.272], [2.122, 5.375, 10.528], [7.218, 4.739, 5.109], [6.44, 5.842, 2.941], [3.622, 7.15, 5.817], [9.575, 4.022, 3.24], [9.513, 6.485, 3.639], [0.961, 3.215, 7.888], [1.765, 5.908, 3.308], [9.755, 10.526, 0.449], [3.067, 3.362, 1.94], [7.317, 10.192, 6.332]], "Hf": [[2.652, 9.474, 3.734], [2.421, 0.948, 9.99], [1.713, 1.809, 4.94], [9.105, 7.392, 6.839], [4.804, 1.362, 4.426], [5.451, 1.866, 9.976], [9.986, 0.254, 7.99], [7.039, 9.182, 9.418], [0.741, 8.134, 1.138], [6.043, 6.945, 7.296], [8.746, 5.695, 0.378], [8.1, 1.214, 2.597], [3.279, 8.139, 9.332], [9.878, 9.921, 4.743], [5.719, 6.293, 10.417], [3.782, 4.244, 5.389], [10.545, 3.023, 0.083], [8.061, 4.31, 8.003], [7.872, 8.395, 1.899]], "N": [[7.457, 7.365, 0.21], [9.682, 1.579, 1.258], [7.471, 8.649, 7.344], [9.893, 3.722, 6.951], [9.6, 7.133, 1.854], [5.348, 7.866, 9.042], [10.453, 9.226, 6.732], [0.256, 5.203, 4.103], [9.24, 2.338, 3.929], [2.46, 5.156, 1.776], [0.489, 6.46, 6.905], [0.998, 0.16, 3.616], [3.281, 2.782, 3.768], [9.028, 9.901, 9.53], [7.743, 10.029, 4.482], [7.698, 5.906, 6.474], [1.775, 2.313, 1.116], [1.128, 4.45, 9.318], [0.596, 1.685, 8.942], [2.075, 7.699, 2.637], [8.163, 5.22, 3.624], [4.71, 9.952, 3.33], [1.92, 3.543, 6.239], [0.984, 10.122, 0.748], [1.318, 7.113, 10.049]], "O": [[6.998, 2.012, 0.909], [8.844, 3.921, 9.822], [10.547, 1.137, 5.933], [6.795, 7.6, 3.37], [6.954, 4.869, 1.287], [9.13, 9.928, 2.156], [5.865, 0.561, 6.094], [8.304, 1.002, 6.975], [3.86, 8.489, 0.82], [2.515, 9.872, 8.879], [2.313, 8.378, 5.278], [9.536, 7.85, 4.748], [6.594, 2.833, 8.462], [3.69, 6.144, 10.267], [6.301, 2.221, 3.3], [5.65, 4.864, 4.233], [4.18, 0.604, 0.566], [6.068, 0.252, 9.026], [3.086, 0.488, 5.268], [2.892, 7.567, 7.447], [3.7, 2.172, 9.096], [5.11, 6.402, 1.916], [7.469, 3.226, 6.049], [4.53, 5.747, 6.615], [5.183, 8.044, 5.572], [9.237, 6.261, 8.867], [4.903, 2.755, 6.028], [2.966, 5.97, 4.616], [6.515, 5.446, 8.824], [4.645, 3.326, 1.061], [9.934, 4.388, 1.524], [6.569, 9.746, 1.061]]}}, "run_times": ["melt and quench on the learned potential PET-MAD-S 1.6 (with VASP's single points, to correct its pressure), 6 runs (97 to 102 atoms): 6,991 to 7,451 s each on 4 vCPUs (AMD EPYC).", "r²SCAN+rVV10 relaxation in VASP, 6 runs (97 to 102 atoms): 230 to 717 s each on 16 vCPUs (AMD EPYC, Intel Xeon).", "r²SCAN response to a field in VASP, 4 runs (97 to 102 atoms): 1,043 to 2,959 s each on 16 vCPUs (AMD EPYC).", "r²SCAN+rVV10 force constants in VASP, 4 runs (97 to 102 atoms): 473 to 1,341 s each on 16 vCPUs (AMD EPYC, Intel Xeon).", "r²SCAN+rVV10 elastic constants in VASP, 6 runs (97 to 102 atoms): 866 to 1,404 s each on 16 vCPUs (AMD EPYC).", "HSE06 levels in VASP, 4 runs (97 to 102 atoms): 137 to 273 s each on 16 vCPUs (AMD EPYC).", "r²SCAN optical spectrum in VASP, 4 runs (97 to 102 atoms): 543 to 870 s each on 16 vCPUs (AMD EPYC)."]}